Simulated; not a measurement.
{"formula": "BeP2O6", "space_group": "P2_1/c", "property": "band gap", "method": {"name": "HSE06, without phonons or spin–orbit coupling, but for the values that name the coupling", "program": "dft"}, "notes": ["Coordinates of k are in the reciprocal axes of the conventional cell."], "values": {"band_gap_eV": 8.21, "gap_type": "indirect, but nearly direct", "valence_top_at": "zone-boundary point k = (0, 0, 0.5)", "conduction_bottom_at": "Γ", "least_direct_gap_eV": 8.24, "least_direct_gap_at": "Γ", "band_gap_with_spin_orbit_eV": 8.21}, "structure": {"cell": {"a": 4.858, "b": 12.877, "c": 7.263, "beta": 113.15}, "sites": [["Be", "4e", 0.1371, 0.0668, 0.2629], ["P", "4e", 0.467, 0.65, 0.4198], ["P", "4e", 0.4798, 0.6314, 0.8301], ["O", "4e", 0.2238, 0.5717, 0.3399], ["O", "4e", 0.2396, 0.5522, 0.7671], ["O", "4e", 0.2447, 0.1139, 0.4871], ["O", "4e", 0.2687, 0.1381, 0.1325], ["O", "4e", 0.3229, 0.7377, 0.8508], ["O", "4e", 0.4095, 0.1564, 0.8435]], "relaxed_in": "r²SCAN", "starting_structure": "a measured one from the Crystallography Open Database"}, "ground_state": {"method": "r²SCAN", "program": "dft", "energy_above_hull_meV_per_atom": 0, "band_gap_eV": 6.98, "magnetic_order": "none"}, "notes_on_the_results": {"notes": ["Spin–orbit coupling doesn't change the gap in r²SCAN on this structure, and so is taken not to change HSE06's."], "on_the_method": {"known_error": "In our tests on 19 crystals other than halides to which it gave over 6 eV, HSE06 missed the measured gap, mostly an edge of absorption, by 0.65 eV on average, and was usually too narrow."}}, "run_times": {"this_property": ["HSE06 single point with band energies (36 atoms, 12 k-points, bands at 7 k-points): 44 s on 16 vCPUs (AMD EPYC).", "r²SCAN+SOC single point with band energies (36 atoms, 24 k-points, with a search for the band edges over many further k-points): 35 s on 16 vCPUs (AMD EPYC).", "Together these used 21 vCPU-minutes.", "Of these, the runs added for a study of the band edges with spin–orbit coupling (methods run: r²SCAN+SOC) used 9.3 vCPU-minutes.", "A calculation may also rest on runs that weren't added for it."]}}